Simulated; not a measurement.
{"material": "amorphous Si oxynitride with 15% N", "nominal_atomic_percent": {"N": 9.76, "O": 55.28, "Si": 34.96}, "how_its_cells_were_made": "The learned potential PET-MAD-S 1.6 cooled 6 melts of about 102 atoms (starting temperature 3900 to 4500 K) at 86 to 99 K/ps, with its pressure corrected to DFT's, to 45% of their starting temperature, and then to 300 K in a few ps. VASP, in r²SCAN+rVV10 without spin, then relaxed each glass's atoms and volume at 0 K. Springs kept the hot anions from pairing. So fast a quench leaves more disorder than a real glass has, and the composition may really crystallise or unmix.", "cells": 6, "density": {"method": "The volume that VASP's r²SCAN+rVV10 gave after the learned potential's quench.", "known_error": "It was 4% from the measured density (root mean square) in 45 oxide glasses and dense films.", "g_per_cm3": 2.41}, "thermal_conductivity": {"method": "Calculated by the harmonic theory of Allen and Feldman, in r²SCAN+rVV10 without spin, by our plane-wave PAW DFT code. That relaxed each cell's atoms again at its volume, to 0.003 eV/Å, and found its force constants by perturbation theory, at 500 eV and Γ. They were interpolated to 4×4×4 wavevectors, with the long-ranged forces of the Born charges. A mode's diffusivity sums its couplings to the others by the heat flux, and we gave that sum's delta function a Gaussian's standard deviation of 1.5 to 1.6 meV, which is four spacings of the lower half of the modes. The modes have Bose–Einstein statistics, and the structure is frozen at every temperature. Anharmonicity, the long free paths of sound waves, any electrons' heat and a film's interfaces are left out.", "known_error": "It usually reads low, and it failed its check on films. For about 55 bulk oxide glasses at room temperature, it gave a median 0.8 of the measured value, and 0.65 to 1.1 for eight in ten. About a quarter of those were measured as diffusivities, which we multiplied by our own heat capacities. For 19 oxide and nitride films the median was 0.8 too, but that range was 0.5 to 1.6, and it predicted the changes between one laboratory's films no better than assuming none. In–Zn and In–Ga–Zn oxides read 0.45 to 0.75, and no oxide of Hf or Zr could be checked. Other temperatures are nearly unchecked, and the cold values can be much lower still, as Si₃N₄'s was at 100 K.", "numerical_tests": "In tests on three to fourteen oxide cells each, other k-points, a higher cutoff or HSE06 moved the value at 300 K by under 2%. Twice the atoms moved Al₂O₃'s by 2%, and SiO₂'s by −1 ± 8%. VASP's force constants, with our own sum, agreed within 3% in two cells.", "at_300_k_w_per_m_k": 0.986, "its_standard_error_over_the_cells": 0.03, "by_cell_at_300_k_w_per_m_k": {"1": 0.869, "2": 1.03, "3": 1.11, "4": 0.988, "5": 0.943, "6": 0.978}, "thermal_diffusivity_at_300_k_mm2_per_s": 0.566, "by_temperature_w_per_m_k": {"100 K": 0.45, "150 K": 0.651, "200 K": 0.796, "250 K": 0.904, "300 K": 0.986, "400 K": 1.1, "500 K": 1.17, "600 K": 1.22}}, "minimum_thermal_conductivity": {"method": "Cahill and Pohl's formula, for comparison, with the speeds of sound from Voigt's averages of VASP's r²SCAN+rVV10 elastic constants. For those a learned potential proposed how the ions follow a strain.", "known_error": "For about 75 oxides and nitrides, the value at 300 K was a median 1.0 times the measured one, and 0.7 to 1.6 for eight in ten. Such cells' Young's moduli average about a fifth under the measured ones, so the speeds are probably a tenth low.", "longitudinal_and_transverse_speeds_km_per_s": [6.79, 4.04], "at_300_k_w_per_m_k": 1.2, "at_high_temperature_w_per_m_k": 1.4}, "thermodynamics": {"method": "Our harmonic sums over the same r²SCAN+rVV10 modes of our DFT code, at constant volume.", "known_error": "They weren't checked against measurements. They leave out anharmonicity, expansion, the glass transition and the configurational entropy.", "heat_capacity_j_per_g_k": {"100 K": 0.235, "150 K": 0.385, "200 K": 0.515, "250 K": 0.627, "300 K": 0.722, "400 K": 0.867, "500 K": 0.967, "600 K": 1.03}, "vibrational_entropy_at_300_k_j_per_k_and_mole_of_atoms": 12.9, "zero_point_energy_mev_per_atom": 106.0}, "vibrations": {"method": "Our sums over the same harmonic r²SCAN+rVV10 modes and Allen–Feldman diffusivities of our DFT code, with the cells pooled. A participation ratio is 1 where all atoms share a mode's energy equally.", "known_error": "They weren't checked against measurements. In four cells of various glasses, VASP's wavenumbers agreed within about 5 cm⁻¹ (root mean square). So small a cell describes the lowest band poorly, and overstates a localised mode's participation ratio.", "columns": ["per cent of the modes", "their mean diffusivity in mm²/s", "per cent of the conductivity at 300 K", "their mean participation ratio at Γ", "per cent of the infrared intensity at Γ, by the Born charges of every cell"], "by_wavenumber_per_cm": {"0 to 100": [4.3, 1.082, 14.1, 0.47, 0.0], "100 to 200": [10.5, 0.843, 25.9, 0.51, 0.2], "200 to 300": [11.7, 0.671, 21.2, 0.49, 0.8], "300 to 400": [13.5, 0.52, 17.0, 0.5, 3.9], "400 to 500": [11.6, 0.38, 9.4, 0.46, 8.9], "500 to 600": [5.9, 0.31, 3.2, 0.39, 2.9], "600 to 700": [5.5, 0.388, 3.0, 0.37, 2.7], "700 to 800": [7.3, 0.322, 2.7, 0.33, 4.6], "800 to 900": [7.9, 0.202, 1.5, 0.27, 12.9], "900 to 1000": [5.5, 0.13, 0.5, 0.13, 21.2], "1000 to 1100": [7.8, 0.209, 0.8, 0.22, 28.8], "1100 to 1200": [6.3, 0.275, 0.7, 0.2, 9.5], "1200 to 1300": [2.1, 0.189, 0.1, 0.07, 3.2], "1300 to 1400": [0.1, 0.144, 0.0, 0.03, 0.4], "1400 to 1500": [0.1, 0.044, 0.0, null, 0.0]}}, "dielectric_response": {"method": "Perturbation theory in r²SCAN+rVV10 by our DFT code, on a shifted 2×2×2 mesh, with the ions' part from the harmonic modes at Γ. One soft mode can dominate that part in a cell, so these are medians over every cell.", "known_error": "These weren't themselves checked against measurements. In 356 oxide cells both constants were a median 2% above those of a method in VASP, whose static constant erred by about 25% against measured oxides. That one was 1.6 to 1.8 times too high for five of nine films with much La or Zr, and only 0.4 to 0.6 of the four highest measured constants, those of Nb₂O₅, SrTa₂O₆, LaLuO₃ and a bismuth borate.", "electronic_dielectric_constant": 2.4, "static_dielectric_constant": 4.34, "mean_born_charges_e": {"N": -1.96, "O": -1.66, "Si": 3.18}}, "run_times": ["r²SCAN+rVV10 relaxation, perturbation theory with a field and Allen–Feldman sums in our DFT code, 6 runs (100 to 103 atoms): 329 to 433 s each on 16 vCPUs (AMD EPYC)."]}